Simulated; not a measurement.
{"formula": "Co21Ge2B6", "space_group": "Fm-3m", "property": "surface energy and work function", "of": {"face": "(1 1 1)", "terminations": ["Co, with 7 Co at 0.84 Å beneath it as cut", "Ge, with 3 B at 0.17 Å beneath it as cut"]}, "method": {"name": "r²SCAN on a slab", "program": "dft", "known_error": "In our r²SCAN tests on four faces of Fe and Ni, work functions were 0.25 to 1.0 eV too low, and Fe's mean surface energy matched measurement; other magnets' are untested."}, "notes": ["The slab was started in the crystal's magnetic order, and no other was tried at the face.", "The surface stress is rough: in our test on one face of a metal, it went from 0.8 to 1.9 N/m with the mesh and the thickness.", "The moments are sizes, for each element's outermost atoms, however deep those lie. Each is within a sphere whose radius is about 0.4 of its atom's shortest bond, so a change in that bond at the face changes the value by that alone.", "The slab's two sides differ, so its energy and stress are their means, and any pair of numbers is in the order of the terminations.", "The slab is bare and stoichiometric. A learned potential (PET-OMat) chose its cut and starting positions, from which r²SCAN relaxed it, with its middle held. A reconstruction may have been missed, and no other thickness was tried.", "The remaining notes are on the crystal's structure and ground state.", "r²SCAN puts the magnetic metals Cr, Fe and Co too low in energy beside many of their compounds, so one that has been made can seem unstable, most of all where that element is among its competing phases.", "r²SCAN can give a metal moments that are too large, or that the real one lacks, and can choose the wrong order."], "structure": {"cell": {"a": 10.384}, "sites": [["Co", "4a", 0, 0, 0], ["Co", "32f", 0.3802, 0.3802, 0.3802], ["Co", "48h", 0, 0.1698, 0.1698], ["Ge", "8c", 0.25, 0.25, 0.25], ["B", "24e", 0.2788, 0, 0]], "relaxed_in": "r²SCAN", "starting_structure": "a calculated one from the Materials Project", "slab": {"atoms": 58, "thickness_A": 12.0, "surface_cell": {"a": 7.34, "b": 7.34, "gamma": 120.0}}}, "values": {"mean_surface_energy_J_per_m2": 2.28, "work_function_eV": [4.99, 5.19], "mean_tensile_surface_stress_averaged_over_directions_N_per_m": 2.9, "outer_atoms_move_out_from_slab_middle_A": [{"Co": -0.14}, {"Ge": -0.32}], "moment_within_spheres_of_topmost_atoms_μB": [{"Co": 1.97}, {"Co": 1.61}], "their_moment_within_spheres_in_the_crystal_μB": [{"Co": 0.76}, {"Co": 1.57}]}, "ground_state": {"method": "r²SCAN", "program": "dft", "energy_above_hull_meV_per_atom": 27, "magnetic_order": "ferromagnetic"}, "notes_on_the_results": {"notes": ["The cut breaks 38.6 Co–Co (2.49 to 2.57 Å), 19.3 Co–B (2.05 to 2.09 Å) and 15.0 Co–Ge (2.34 to 2.85 Å) bonds per nm², for the two new faces together.", "Another cut of this face gives 2.17 J/m², as the mean of its two sides.", "Another cut of this face gives 2.29 J/m²."]}, "run_times": {"this_property": ["The learned potential PET-OMat, first guess at the structure, which DFT may not use (29 atoms): 10 s on 4 vCPUs (AMD EPYC).", "The learned potential PET-OMat, screening and relaxations of candidate slabs, 3 runs (at most 96 atoms): from 45 s (1 face) to 64 s (3 faces) on 16 vCPUs, summing to 2.7 min.", "r²SCAN relaxation in a fixed cell, 2 runs (58 atoms, 25 k-points, spin-polarised, cell with vacuum, 6 steps): 1.9 min each on 16 vCPUs (AMD EPYC).", "r²SCAN relaxation in a fixed cell, 2 runs (spin-polarised, cell with vacuum): 7 s (58 atoms, 25 k-points, 5 steps) and 17 s (87 atoms, 20 k-points, 6 steps) on one H100 GPU.", "r²SCAN single point, 3 runs (spin-polarised): from 2.2 min (29 atoms, 864 k-points) to 5.7 min (87 atoms, 48 k-points, cell with vacuum) on 16 vCPUs (AMD EPYC), summing to 11 min.", "r²SCAN single point, 4 runs (spin-polarised): from 6 s (58 atoms, 64 k-points, cell with vacuum) to 10 s (29 atoms, 832 k-points) on one H100 GPU, summing to 32 s.", "r²SCAN relaxation in a fixed cell, 3 runs (58 atoms, 25 k-points, spin-polarised, cell with vacuum): from 38 s (6 steps) to 3.6 min (5 steps) on 16 vCPUs, summing to 5.6 min.", "r²SCAN single point, 3 runs (58 atoms, 64 k-points, spin-polarised, cell with vacuum): 71 s to 4.0 min each on 16 vCPUs, summing to 7.1 min.", "Together these used 8.0 vCPU-hours and 56 s of an H100.", "These runs were for 7 cuts of its faces together."]}}